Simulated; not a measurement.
{"formula": "SrSn2P2", "space_group": "R-3m", "property": "optical response and colour of a metal", "method": {"name": "r²SCAN+rVV10", "program": "dft", "known_error": "In our tests on 21 metals, its reflectance near 633 nm missed the measured one by 4 percentage points in the median, but by 19 to 28 in copper, TiN and AuAl₂, and in an earlier test by 38 in VN."}, "notes": ["The spectrum is that of independent particles, without local fields or spin–orbit coupling. The free electrons' damping isn't calculated, but taken as 0.1 eV. The transitions between bands are smeared by 0.1 eV, and their lifetimes, which would smooth peaks and dips, are left out.", "A reflectance is a flat surface's at normal incidence, and the colour is that of its mirror reflection in daylight. They and ε are means over polarisations. The film is free-standing and has that mean ε, and the sunlight is AM1.5G. The sphere is far smaller than the wavelength, and a value for a range is a mean over photon energy."], "caution": "Some of these results are doubtful; see the notes after them.", "values": {"unscreened_plasma_energy_of_free_electrons_eV": null, "polarisation_of_plasmon_and_onset": "none, as they are those of the mean ε", "lowest_plasmon_eV": null, "interband_onset_eV": 0.4, "reflectance_percent": {"450 nm": 48, "550 nm": 43, "633 nm": 42, "650 nm": 43}, "permittivity_at_633_nm": {"ε1": 15, "ε2": 12}, "interband_ε2": {"0.5 eV": 1.6, "0.75 eV": 3.5, "1 eV": 5.9, "1.25 eV": 10, "1.5 eV": 14, "2 eV": 12, "3 eV": 21, "5 eV": 10}, "colour_CIELAB": {"L*": 72, "a*": 0, "b*": -6, "C*": 6}, "sunlight_absorbed_by_an_opaque_piece_percent": 55, "daylight_through_a_10_nm_film_percent": 28, "width_of_hyperbolic_range_eV": 0.0, "absorption_of_a_small_sphere_in_water_um2_per_um3": {"400 to 700 nm": 6.3, "700 to 1350 nm": 2.2}, "mean_interband_ε2_from_800_to_2500_nm": 7.1}, "structure": {"cell": {"a": 4.112, "c": 26.363}, "sites": [["Sr", "3a", 0, 0, 0], ["Sn", "6c", 0, 0, 0.2104], ["P", "6c", 0, 0, 0.4069]], "relaxed_in": "r²SCAN+rVV10", "starting_structure": "a calculated one, made by putting other elements into a structure from the Materials Project or the Crystallography Open Database and relaxing it with the learned potential PET-OMat"}, "ground_state": {"method": "r²SCAN+rVV10", "program": "dft", "energy_above_hull_meV_per_atom": 0, "magnetic_order": "none"}, "notes_on_the_results": {"notes": ["In this method it is a semimetal, whose few free carriers depend on how the Fermi level is smeared. Their plasma energy comes out about 0.5 eV (0.5 across c and 0.4 along c), which is too rough to count as a value, and the plasmon gets none either.", "Up to 8 eV, the mean ε₂ of the transitions between bands has a local peak of 25 at 3.2 eV. It first reaches 1 at 0.40 eV.", "At 633 nm, depending on the polarisation, it reflects 44% across c and 38% along c, a contrast of 6 points.", "The absorption of a small sphere of it in water has no strong, clear peak between 0.5 and 5 eV, but rises to 36 μm² per μm³ by 5 eV. The sphere's plasmon needs ε₁ near −3.5 and a small ε₂.", "From 3.42 eV to 4.08 eV, ε₁ is negative for one polarisation and positive for another. But to count as hyperbolic it has to be larger in size than ε₂ in both, and no such range is 0.05 eV wide. Within that stretch it comes nearest at 3.82 eV, where ε is −7.3 + 21i across c and 9.2 + 28i along c.", "The remaining notes are on the crystal's structure and ground state.", "The ground state's bands, in r²SCAN+rVV10, touch or overlap only slightly, and that functional can close a real gap."]}, "run_times": {"this_property": ["r²SCAN+rVV10 single point with independent-particle optics (5 atoms, 578 k-points, 42 empty bands): 21 min on 4 vCPUs (AMD EPYC)."]}}